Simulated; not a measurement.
{"formula": "Sr2CoO4", "space_group": "I4/mmm", "property": "magnetocrystalline anisotropy and orbital moments", "method": {"name": "r²SCAN with spin–orbit coupling, by second variation with a local stand-in for r²SCAN's exchange–correlation kernel in the spins' response", "program": "dft", "known_error": "On 20 ferromagnetic metals in our tests, given their measured structures and orders, it had the measured easy direction for 15 and the anisotropy constant within a factor of two for 10, but another order can reverse its sign."}, "notes": ["These values belong to the calculated collinear order, which may well not be the real one, and another order would have others.", "The finest k-mesh has 4,096 points, with 62 empty bands and a smearing of 0.1 eV.", "An element's sites are numbered as they come in the structure.", "The remaining notes are on the crystal's structure and ground state.", "A real form can lie above another if it is made at high pressure or temperature. DFT can also misrank two forms, as r²SCAN puts rutile above anatase, and hcp Co above bcc.", "r²SCAN+U can choose the wrong magnetic order, or give one to a crystal that really has none."], "caution": "The crystal's structure or ground state is in some doubt; see the notes after the results.", "values": {"anisotropy_constant_MJ_per_m3": null}, "structure": {"cell": {"a": 3.884, "c": 12.195}, "sites": [["Sr", "4e", 0, 0, 0.3605], ["Co", "2a", 0, 0, 0], ["O", "4c", 0, 0.5, 0], ["O", "4e", 0, 0, 0.1549]], "relaxed_in": "r²SCAN+U (U = 2.3 eV on Co)", "starting_structure": "a calculated one from the Materials Project"}, "measured": ["The measured direction of the moments is along c, from the magnetisation, on a film (quoted by Pandey, arXiv:1001.1405, 2010).", "A measured direction is that of the real order, which may not be the calculated one, and can change with temperature."], "ground_state": {"method": "r²SCAN+U", "program": "dft", "energy_above_hull_meV_per_atom": 11, "magnetic_order": "ferromagnetic", "kind_of_order_is_decided_in_this_method": false}, "notes_on_the_results": {"notes": ["None of the figures below is given as a value, since it is an oxide or a halide that comes out as a metal, which is often false and then spoils the anisotropy.", "Spin–orbit coupling is added to the collinear state by second variation. In r²SCAN the spin moments within atomic spheres are Co 2.09, O1 0.04, O2 0.11 μB. This calculation leaves out the U, so its moments and gap differ from the ground state's. The net spin moment gives μ₀M = 0.33 T.", "The easy axis comes out as c. Spins at right angles to it, along a, cost 2.45 meV per magnetic atom more, so K = 4.27 MJ/m³, to within about 0.56 from the k-points and their smearing.", "Orbital moments within atomic spheres, in second variation, with the spins along c and then along a, and positive where parallel to the atom's spin: Co 0.118 and 0.066; O1 0.000 and 0.005; O2 0.007 and 0.002 μB.", "The remaining notes are on the crystal's structure and ground state.", "One compound that might be among its lowest competing phases, Sr₅Co₄O₁₂ (from the Materials Project, space group P-3c1, with 126 atoms in its primitive cell), went uncalculated, so the energy above the hull may be too low.", "Another structure of this formula, one from the Materials Project in space group C2/m, lies 11 meV per atom below the crystal.", "The magnetic order is undecided, since the lowest states are too close to rank with confidence.", "The Co ions lie on a symmetry axis and, by a rough count from the net moment, may have their d level partly filled, and no run started from a Jahn–Teller distortion that alternates from ion to ion. So r²SCAN+U could have missed a gap that needs such a distortion, or an order of the orbitals or charges.", "The crystal comes out as a metal with its U, which suits insulators: a U favours moments, and an order of charges or orbitals that would open a gap can be missed."]}, "run_times": {"this_property": ["r²SCAN single point with force-theorem magnetic anisotropy (7 atoms, 512 k-points, spin-polarised): 43 s on 4 vCPUs (AMD EPYC).", "r²SCAN single point with force-theorem magnetic anisotropy (7 atoms, 512 k-points, 4,096-point k-mesh for the non-self-consistent bands, spin-polarised): 32 s on 16 vCPUs (AMD EPYC).", "pymatgen, Ewald sums of magnetic dipoles: 2 s on 4 vCPUs (AMD EPYC).", "Together these used 12 vCPU-minutes."]}}